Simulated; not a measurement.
{"material": "amorphous Nb₀.₆Sc₀.₄O₂.₁ on 4H-SiC", "family": "amorphous insulators on GaN and silicon carbide", "design": {"channel": "4H-SiC", "host": "Nb", "guest": "Sc", "share": 0.4, "nitrogen": 0}, "what": "one periodic stack of amorphous Nb₀.₆Sc₀.₄O₂.₁ and 4H-SiC(0001), with two interfaces", "formula": "Nb18Sc12C120H24O75Si120", "method": "Quenched from the melt with the learned potential PET-MAD, and partly relaxed in r²SCAN with the channel's inner planes held. The barriers use this stack's line-up, HSE06 edges for the channel, and dielectric-dependent PBE0 edges for the vibrating glass. The channel is two mirrored halves, whose backs are capped with hydrogen and face each other across a gap.", "check_against_measurements": {"summary": "Barriers for holes were compared with 18 photoemission values from three groups, mostly of simple oxides on GaN. A change of insulator within one group's values was 0.63 eV off, against 1.03 eV for predicting no change, but among the metal oxides alone it was hardly better than predicting no change. Barriers for electrons failed the same check (1.6 eV off, no better than no change), and oxynitrides, the interface's own dipole and the other properties are unchecked.", "properties": {"barrier for holes": {"bar": "missed, with an error in a change of 0.63 eV, where 0.5 was allowed and predicting no change gives 1.03", "least_change_taken_as_resolved": "0.65 eV"}}, "failed": {"barrier for electrons": "an error in a change of 1.63 eV, against a bar of 0.50 and 1.60 for predicting no change"}}, "known_limit": "Against 12 measured cases on GaN and SiC, ten of this method's conduction edges were within about 0.8 eV, as often high as low. MgO's was about 3 eV too low, and that of an oxide of Al and Ti 1.5 eV too high. So a change in the barrier for electrons between insulators was no better than predicting none.", "caveats": ["By our own rule, a cell is partly crystallised if its cations' strongest Bragg peak is over half a perfect crystal's. Glassy ones have 0.15 to 0.4 of it, and some lie between.", "The hybrid's gaps of these glasses can miss those of real films by about 2 eV either way. Silica's is 9.9 eV against a measured 8.9 (Afanas'ev and Stesmans, 2000), and MgO's barriers on GaN are 2.3 eV for holes and 0.1 for electrons, against a measured 1.2 and 2.8 (Supardan and colleagues, 2019)."], "quench_ps": 13.8, "partly_crystallised": false, "strongest_bragg_peak_of_the_cations": 0.288, "barriers_ev": {"electrons": -0.305, "holes": 2.467}, "r2scan_gap_at_one_k_point_ev": 1.808, "largest_force_left_ev_angstrom": 0.392, "structure_from_learned_potential": {"lattice_angstrom": [[9.228, 5.328, 0.0], [-9.228, 5.328, 0.0], [0.0, 0.0, 46.427]], "sites_fractional": [["Si", 0.0016, 0.5029, 0.5915], ["Si", 0.1695, 0.8364, 0.5909], ["Si", 0.0013, 0.0039, 0.5902], ["Si", 0.1638, 0.3326, 0.5893], ["Si", 0.3336, 0.6719, 0.5899], ["Si", 0.3356, 0.1713, 0.5905], ["Si", 0.4975, 0.5025, 0.5886], ["Si", 0.6676, 0.8402, 0.5908], ["Si", 0.5019, 0.0064, 0.5898], ["Si", 0.6675, 0.3366, 0.5897], ["Si", 0.8192, 0.6617, 0.5955], ["Si", 0.8347, 0.1702, 0.5901], ["C", 0.167, 0.6698, 0.5766], ["C", 0.3344, 0.0034, 0.5767], ["C", 0.1678, 0.1687, 0.5764], ["C", 0.3296, 0.5022, 0.5767], ["C", 0.5005, 0.8379, 0.577], ["C", 0.5005, 0.3371, 0.5759], ["C", 0.6644, 0.6717, 0.5773], ["C", 0.8344, 0.0031, 0.5766], ["C", 0.6683, 0.1689, 0.5764], ["C", 0.8346, 0.5049, 0.5783], ["C", 0.9963, 0.8315, 0.58], ["C", 0.9991, 0.3353, 0.5765], ["Si", 0.1665, 0.6672, 0.5362], ["Si", 0.3335, 0.0005, 0.5362], ["Si", 0.1669, 0.1669, 0.536], ["Si", 0.3323, 0.5004, 0.536], ["Si", 0.5001, 0.8341, 0.5361], ["Si", 0.5001, 0.3338, 0.5359], ["Si", 0.6671, 0.6679, 0.5366], ["Si", 0.8334, 0.0004, 0.5361], ["Si", 0.667, 0.167, 0.536], ["Si", 0.8338, 0.5018, 0.5371], ["Si", 0.9985, 0.8319, 0.5375], ["Si", 0.9994, 0.3335, 0.5361], ["C", 0.1667, 0.5, 0.5226], ["C", 0.3333, 0.8333, 0.5226], ["C", 0.1667, 1.0, 0.5226], ["C", 0.3333, 0.3333, 0.5226], ["C", 0.5, 0.6667, 0.5226], ["C", 0.5, 0.1667, 0.5226], ["C", 0.6667, 0.5, 0.5226], ["C", 0.8333, 0.8333, 0.5226], ["C", 0.6667, 1.0, 0.5226], ["C", 0.8333, 0.3333, 0.5226], ["C", 0.0, 0.6667, 0.5226], ["C", 0.0, 0.1667, 0.5226], ["Si", 0.1667, 0.5, 0.4818], ["Si", 0.3333, 0.8333, 0.4818], ["Si", 0.1667, 1.0, 0.4818], ["Si", 0.3333, 0.3333, 0.4818], ["Si", 0.5, 0.6667, 0.4818], ["Si", 0.5, 0.1667, 0.4818], ["Si", 0.6667, 0.5, 0.4818], ["Si", 0.8333, 0.8333, 0.4818], ["Si", 0.6667, 1.0, 0.4818], ["Si", 0.8333, 0.3333, 0.4818], ["Si", 0.0, 0.6667, 0.4818], ["Si", 0.0, 0.1667, 0.4818], ["C", 0.1667, 0.6667, 0.4682], ["C", 0.3333, 0.0, 0.4682], ["C", 0.1667, 0.1667, 0.4682], ["C", 0.3333, 0.5, 0.4682], ["C", 0.5, 0.8333, 0.4682], ["C", 0.5, 0.3333, 0.4682], ["C", 0.6667, 0.6667, 0.4682], ["C", 0.8333, 0.0, 0.4682], ["C", 0.6667, 0.1667, 0.4682], ["C", 0.8333, 0.5, 0.4682], ["C", 0.0, 0.8333, 0.4682], ["C", 0.0, 0.3333, 0.4682], ["Si", 0.1667, 0.6667, 0.4276], ["Si", 0.3333, 0.0, 0.4276], ["Si", 0.1667, 0.1667, 0.4276], ["Si", 0.3333, 0.5, 0.4276], ["Si", 0.5, 0.8333, 0.4276], ["Si", 0.5, 0.3333, 0.4276], ["Si", 0.6667, 0.6667, 0.4276], ["Si", 0.8333, 0.0, 0.4276], ["Si", 0.6667, 0.1667, 0.4276], ["Si", 0.8333, 0.5, 0.4276], ["Si", 0.0, 0.8333, 0.4276], ["Si", 0.0, 0.3333, 0.4276], ["C", 1.0, 0.5, 0.4141], ["C", 0.1667, 0.8333, 0.4141], ["C", 0.0, 0.0, 0.4141], ["C", 0.1667, 0.3333, 0.4141], ["C", 0.3333, 0.6667, 0.4141], ["C", 0.3333, 0.1667, 0.4141], ["C", 0.5, 0.5, 0.4141], ["C", 0.6667, 0.8333, 0.4141], ["C", 0.5, 1.0, 0.4141], ["C", 0.6667, 0.3333, 0.4141], ["C", 0.8333, 0.6667, 0.4141], ["C", 0.8333, 0.1667, 0.4141], ["Si", 1.0, 0.5, 0.3733], ["Si", 0.1667, 0.8333, 0.3733], ["Si", 0.0, 0.0, 0.3733], ["Si", 0.1667, 0.3333, 0.3733], ["Si", 0.3333, 0.6667, 0.3733], ["Si", 0.3333, 0.1667, 0.3733], ["Si", 0.5, 0.5, 0.3733], ["Si", 0.6667, 0.8333, 0.3733], ["Si", 0.5, 1.0, 0.3733], ["Si", 0.6667, 0.3333, 0.3733], ["Si", 0.8333, 0.6667, 0.3733], ["Si", 0.8333, 0.1667, 0.3733], ["C", 0.1667, 0.6667, 0.3598], ["C", 0.3333, 0.0, 0.3598], ["C", 0.1667, 0.1667, 0.3598], ["C", 0.3333, 0.5, 0.3598], ["C", 0.5, 0.8333, 0.3598], ["C", 0.5, 0.3333, 0.3598], ["C", 0.6667, 0.6667, 0.3598], ["C", 0.8333, 0.0, 0.3598], ["C", 0.6667, 0.1667, 0.3598], ["C", 0.8333, 0.5, 0.3598], ["C", 0.0, 0.8333, 0.3598], ["C", 0.0, 0.3333, 0.3598], ["H", 0.1667, 0.6667, 0.3367], ["H", 0.3333, 0.0, 0.3367], ["H", 0.1667, 0.1667, 0.3367], ["H", 0.3333, 0.5, 0.3367], ["H", 0.5, 0.8333, 0.3367], ["H", 0.5, 0.3333, 0.3367], ["H", 0.6667, 0.6667, 0.3367], ["H", 0.8333, 0.0, 0.3367], ["H", 0.6667, 0.1667, 0.3367], ["H", 0.8333, 0.5, 0.3367], ["H", 0.0, 0.8333, 0.3367], ["H", 0.0, 0.3333, 0.3367], ["Si", 0.0001, 0.4987, 0.9997], ["Si", 0.1651, 0.8326, 0.9991], ["Si", 0.9982, 0.0006, 0.9999], ["Si", 0.1662, 0.3312, 0.9995], ["Si", 0.3296, 0.6622, 0.9993], ["Si", 0.3355, 0.1661, 0.9984], ["Si", 0.5007, 0.5019, 1.0], ["Si", 0.667, 0.8303, 0.0002], ["Si", 0.4987, 0.9962, 0.9995], ["Si", 0.6698, 0.3349, 0.001], ["Si", 0.8293, 0.6653, 0.9996], ["Si", 0.8318, 0.1663, 0.0006], ["C", 0.1656, 0.6663, 0.013], ["C", 0.3333, 0.9997, 0.0128], ["C", 0.1686, 0.1658, 0.0127], ["C", 0.3316, 0.4979, 0.0133], ["C", 0.4981, 0.8298, 0.0128], ["C", 0.5, 0.3331, 0.0127], ["C", 0.6654, 0.6655, 0.0144], ["C", 0.832, 0.9997, 0.0138], ["C", 0.6645, 0.1643, 0.0135], ["C", 0.8357, 0.5016, 0.0137], ["C", 0.9986, 0.8331, 0.0125], ["C", 0.0002, 0.3322, 0.0136], ["Si", 0.1665, 0.6666, 0.0539], ["Si", 0.3333, 0.0002, 0.0537], ["Si", 0.1673, 0.1666, 0.0538], ["Si", 0.333, 0.4998, 0.054], ["Si", 0.4994, 0.8324, 0.0538], ["Si", 0.4996, 0.3331, 0.0539], ["Si", 0.6664, 0.6664, 0.0544], ["Si", 0.8332, 0.9999, 0.0543], ["Si", 0.6661, 0.166, 0.0542], ["Si", 0.8341, 0.5007, 0.0542], ["Si", 0.9997, 0.8333, 0.0537], ["Si", 0.0002, 0.3332, 0.0542], ["C", 0.1667, 0.5, 0.0677], ["C", 0.3333, 0.8333, 0.0677], ["C", 0.1667, 1.0, 0.0677], ["C", 0.3333, 0.3333, 0.0677], ["C", 0.5, 0.6667, 0.0677], ["C", 0.5, 0.1667, 0.0677], ["C", 0.6667, 0.5, 0.0677], ["C", 0.8333, 0.8333, 0.0677], ["C", 0.6667, 1.0, 0.0677], ["C", 0.8333, 0.3333, 0.0677], ["C", 0.0, 0.6667, 0.0677], ["C", 0.0, 0.1667, 0.0677], ["Si", 0.1667, 0.5, 0.1085], ["Si", 0.3333, 0.8333, 0.1085], ["Si", 0.1667, 1.0, 0.1085], ["Si", 0.3333, 0.3333, 0.1085], ["Si", 0.5, 0.6667, 0.1085], ["Si", 0.5, 0.1667, 0.1085], ["Si", 0.6667, 0.5, 0.1085], ["Si", 0.8333, 0.8333, 0.1085], ["Si", 0.6667, 1.0, 0.1085], ["Si", 0.8333, 0.3333, 0.1085], ["Si", 0.0, 0.6667, 0.1085], ["Si", 0.0, 0.1667, 0.1085], ["C", 0.1667, 0.6667, 0.1221], ["C", 0.3333, 0.0, 0.1221], ["C", 0.1667, 0.1667, 0.1221], ["C", 0.3333, 0.5, 0.1221], ["C", 0.5, 0.8333, 0.1221], ["C", 0.5, 0.3333, 0.1221], ["C", 0.6667, 0.6667, 0.1221], ["C", 0.8333, 0.0, 0.1221], ["C", 0.6667, 0.1667, 0.1221], ["C", 0.8333, 0.5, 0.1221], ["C", 0.0, 0.8333, 0.1221], ["C", 0.0, 0.3333, 0.1221], ["Si", 0.1667, 0.6667, 0.1627], ["Si", 0.3333, 0.0, 0.1627], ["Si", 0.1667, 0.1667, 0.1627], ["Si", 0.3333, 0.5, 0.1627], ["Si", 0.5, 0.8333, 0.1627], ["Si", 0.5, 0.3333, 0.1627], ["Si", 0.6667, 0.6667, 0.1627], ["Si", 0.8333, 0.0, 0.1627], ["Si", 0.6667, 0.1667, 0.1627], ["Si", 0.8333, 0.5, 0.1627], ["Si", 0.0, 0.8333, 0.1627], ["Si", 0.0, 0.3333, 0.1627], ["C", 1.0, 0.5, 0.1761], ["C", 0.1667, 0.8333, 0.1761], ["C", 0.0, 0.0, 0.1761], ["C", 0.1667, 0.3333, 0.1761], ["C", 0.3333, 0.6667, 0.1761], ["C", 0.3333, 0.1667, 0.1761], ["C", 0.5, 0.5, 0.1761], ["C", 0.6667, 0.8333, 0.1761], ["C", 0.5, 1.0, 0.1761], ["C", 0.6667, 0.3333, 0.1761], ["C", 0.8333, 0.6667, 0.1761], ["C", 0.8333, 0.1667, 0.1761], ["Si", 1.0, 0.5, 0.2169], ["Si", 0.1667, 0.8333, 0.2169], ["Si", 0.0, 0.0, 0.2169], ["Si", 0.1667, 0.3333, 0.2169], ["Si", 0.3333, 0.6667, 0.2169], ["Si", 0.3333, 0.1667, 0.2169], ["Si", 0.5, 0.5, 0.2169], ["Si", 0.6667, 0.8333, 0.2169], ["Si", 0.5, 1.0, 0.2169], ["Si", 0.6667, 0.3333, 0.2169], ["Si", 0.8333, 0.6667, 0.2169], ["Si", 0.8333, 0.1667, 0.2169], ["C", 0.1667, 0.6667, 0.2305], ["C", 0.3333, 0.0, 0.2305], ["C", 0.1667, 0.1667, 0.2305], ["C", 0.3333, 0.5, 0.2305], ["C", 0.5, 0.8333, 0.2305], ["C", 0.5, 0.3333, 0.2305], ["C", 0.6667, 0.6667, 0.2305], ["C", 0.8333, 0.0, 0.2305], ["C", 0.6667, 0.1667, 0.2305], ["C", 0.8333, 0.5, 0.2305], ["C", 0.0, 0.8333, 0.2305], ["C", 0.0, 0.3333, 0.2305], ["H", 0.1667, 0.6667, 0.2536], ["H", 0.3333, 0.0, 0.2536], ["H", 0.1667, 0.1667, 0.2536], ["H", 0.3333, 0.5, 0.2536], ["H", 0.5, 0.8333, 0.2536], ["H", 0.5, 0.3333, 0.2536], ["H", 0.6667, 0.6667, 0.2536], ["H", 0.8333, 0.0, 0.2536], ["H", 0.6667, 0.1667, 0.2536], ["H", 0.8333, 0.5, 0.2536], ["H", 0.0, 0.8333, 0.2536], ["H", 0.0, 0.3333, 0.2536], ["O", 0.3175, 0.7923, 0.85], ["Sc", 0.5571, 0.6001, 0.8076], ["Sc", 0.3798, 0.351, 0.9356], ["O", 0.1143, 0.159, 0.9108], ["Nb", 0.5754, 0.5476, 0.6599], ["Nb", 0.2214, 0.4172, 0.7688], ["O", 0.9911, 0.0165, 0.9647], ["Nb", 0.8848, 0.7517, 0.7029], ["O", 0.3095, 0.6431, 0.9637], ["O", 0.8102, 0.0874, 0.7664], ["O", 0.0105, 0.8838, 0.6766], ["Nb", 0.0304, 0.1658, 0.6545], ["O", 0.443, 0.9234, 0.9085], ["O", 0.8371, 0.3202, 0.7296], ["O", 0.2941, 0.2335, 0.8376], ["O", 0.008, 0.031, 0.6251], ["O", 0.5381, 0.4132, 0.7899], ["O", 0.524, 0.649, 0.8447], ["O", 0.109, 0.5025, 0.7669], ["O", 0.6592, 0.3233, 0.624], ["Sc", 0.9983, 0.6909, 0.8964], ["O", 0.5005, 0.5068, 0.9648], ["O", 0.9866, 0.9812, 0.797], ["O", 0.8487, 0.0464, 0.6746], ["O", 0.708, 0.7047, 0.6849], ["O", 0.1527, 0.3254, 0.6252], ["O", 0.0823, 0.3372, 0.6777], ["O", 0.5895, 0.4688, 0.917], ["O", 0.1944, 0.9102, 0.8957], ["Nb", 0.9676, 0.1341, 0.9364], ["O", 0.1015, 0.2898, 0.7385], ["O", 0.2094, 0.679, 0.6756], ["Nb", 0.107, 0.1628, 0.8151], ["O", 0.8318, 0.3873, 0.8011], ["O", 0.8108, 0.6614, 0.9651], ["O", 0.7721, 0.6415, 0.6292], ["O", 0.0496, 0.2871, 0.8005], ["O", 0.6355, 0.4257, 0.8445], ["Nb", 0.2167, 0.2701, 0.8766], ["O", 0.8483, 0.7409, 0.9089], ["Sc", 0.6025, 0.9098, 0.9331], ["O", 0.1994, 0.8406, 0.6259], ["O", 0.2093, 0.4224, 0.86], ["O", 0.1483, 0.6298, 0.9112], ["O", 0.6718, 0.1909, 0.6771], ["O", 0.6698, 0.8685, 0.6263], ["O", 0.1659, 0.3275, 0.9638], ["O", 0.2878, 0.1633, 0.7255], ["O", 0.8303, 0.171, 0.965], ["O", 0.6764, 0.7864, 0.7864], ["Nb", 0.3574, 0.9378, 0.875], ["O", 0.5145, 0.879, 0.672], ["O", 0.1712, 0.1569, 0.6781], ["Sc", 0.4744, 0.2453, 0.8222], ["O", 0.5791, 0.3872, 0.6746], ["O", 0.7872, 0.3118, 0.8639], ["Nb", 0.8259, 0.4499, 0.8386], ["O", 0.8368, 0.163, 0.626], ["Sc", 0.326, 0.9804, 0.9405], ["Nb", 0.8335, 0.9325, 0.7696], ["O", 0.4301, 0.1403, 0.7834], ["Nb", 0.1953, 0.0025, 0.6997], ["O", 0.8429, 0.4822, 0.9113], ["Nb", 0.4312, 0.2783, 0.7598], ["Sc", 0.3334, 0.6125, 0.8413], ["O", 0.8495, 0.5581, 0.7017], ["O", 0.5804, 0.314, 0.7315], ["Nb", 0.3265, 0.8296, 0.6539], ["O", 0.2483, 0.2407, 0.7824], ["O", 0.4927, 0.9848, 0.9639], ["Nb", 0.725, 0.347, 0.7047], ["O", 0.2792, 0.4419, 0.9137], ["O", 0.0022, 0.4881, 0.9642], ["O", 0.6702, 0.8253, 0.9652], ["O", 0.1729, 0.841, 0.9639], ["O", 0.3445, 0.1725, 0.6252], ["O", 0.3796, 0.4427, 0.743], ["O", 0.4842, 0.5014, 0.6235], ["Sc", 0.2439, 0.3367, 0.7069], ["O", 0.8048, 0.0215, 0.9168], ["Sc", 0.5072, 0.1998, 0.6494], ["Sc", 0.606, 0.3263, 0.8876], ["O", 0.6425, 0.2039, 0.9165], ["Nb", 0.8078, 0.3348, 0.9359], ["Sc", 0.9115, 0.3186, 0.7694], ["O", 0.5756, 0.7303, 0.916], ["Sc", 0.173, 0.5033, 0.6505], ["O", 0.8519, 0.8494, 0.7346], ["O", 0.3429, 0.1659, 0.9619], ["O", 0.3979, 0.5032, 0.6767], ["O", 0.3363, 0.6828, 0.6259], ["O", 0.3506, 0.5472, 0.8002], ["O", 0.9629, 0.627, 0.8552], ["Nb", 0.6847, 0.0126, 0.6537], ["O", 0.6905, 0.3428, 0.9663], ["O", 0.0451, 0.1302, 0.854], ["O", 0.0974, 0.8479, 0.7233], ["O", 0.0245, 0.5023, 0.6258], ["Nb", 0.6881, 0.6605, 0.9324], ["O", 0.9857, 0.3246, 0.9226], ["O", 0.3408, 0.9992, 0.6772], ["Nb", 0.1734, 0.511, 0.9352], ["O", 0.3815, 0.2648, 0.8933], ["O", 0.5101, 0.0139, 0.6263], ["O", 0.4722, 0.1216, 0.8575]]}, "structure_after_r2scan": {"lattice_angstrom": [[9.228, 5.328, 0.0], [-9.228, 5.328, 0.0], [0.0, 0.0, 46.427]], "sites_fractional": [["Si", 0.9995, 0.4996, 0.5912], ["Si", 0.1686, 0.8335, 0.5906], ["Si", 0.0011, 0.001, 0.59], ["Si", 0.163, 0.3299, 0.5893], ["Si", 0.3323, 0.6677, 0.5896], ["Si", 0.335, 0.1683, 0.5905], ["Si", 0.4971, 0.4992, 0.5891], ["Si", 0.6667, 0.8359, 0.5901], ["Si", 0.5008, 0.0024, 0.5894], ["Si", 0.6667, 0.3331, 0.5896], ["Si", 0.8187, 0.6578, 0.5953], ["Si", 0.8339, 0.1668, 0.59], ["C", 0.1658, 0.6667, 0.5767], ["C", 0.3336, 0.0008, 0.5767], ["C", 0.1675, 0.1664, 0.5766], ["C", 0.3295, 0.4992, 0.577], ["C", 0.4993, 0.8343, 0.577], ["C", 0.5001, 0.3346, 0.5761], ["C", 0.6635, 0.6681, 0.5773], ["C", 0.834, 0.0002, 0.5766], ["C", 0.6676, 0.1658, 0.5764], ["C", 0.8334, 0.5015, 0.5781], ["C", 0.9959, 0.8291, 0.5801], ["C", 0.9983, 0.3326, 0.5766], ["Si", 0.1663, 0.6666, 0.5362], ["Si", 0.3335, 0.0002, 0.5361], ["Si", 0.167, 0.1666, 0.536], ["Si", 0.3322, 0.4997, 0.536], ["Si", 0.4997, 0.8334, 0.536], ["Si", 0.5, 0.3335, 0.536], ["Si", 0.6667, 0.6671, 0.5365], ["Si", 0.8334, 1.0, 0.536], ["Si", 0.667, 0.1664, 0.5359], ["Si", 0.8336, 0.501, 0.537], ["Si", 0.9985, 0.8315, 0.5374], ["Si", 0.9992, 0.333, 0.5361], ["C", 0.1667, 0.5, 0.5226], ["C", 0.3333, 0.8333, 0.5226], ["C", 0.1667, 1.0, 0.5226], ["C", 0.3333, 0.3333, 0.5226], ["C", 0.5, 0.6667, 0.5226], ["C", 0.5, 0.1667, 0.5226], ["C", 0.6667, 0.5, 0.5226], ["C", 0.8333, 0.8333, 0.5226], ["C", 0.6667, 1.0, 0.5226], ["C", 0.8333, 0.3333, 0.5226], ["C", 0.0, 0.6667, 0.5226], ["C", 0.0, 0.1667, 0.5226], ["Si", 0.1667, 0.5, 0.4818], ["Si", 0.3333, 0.8333, 0.4818], ["Si", 0.1667, 1.0, 0.4818], ["Si", 0.3333, 0.3333, 0.4818], ["Si", 0.5, 0.6667, 0.4818], ["Si", 0.5, 0.1667, 0.4818], ["Si", 0.6667, 0.5, 0.4818], ["Si", 0.8333, 0.8333, 0.4818], ["Si", 0.6667, 1.0, 0.4818], ["Si", 0.8333, 0.3333, 0.4818], ["Si", 0.0, 0.6667, 0.4818], ["Si", 0.0, 0.1667, 0.4818], ["C", 0.1667, 0.6667, 0.4682], ["C", 0.3333, 0.0, 0.4682], ["C", 0.1667, 0.1667, 0.4682], ["C", 0.3333, 0.5, 0.4682], ["C", 0.5, 0.8333, 0.4682], ["C", 0.5, 0.3333, 0.4682], ["C", 0.6667, 0.6667, 0.4682], ["C", 0.8333, 0.0, 0.4682], ["C", 0.6667, 0.1667, 0.4682], ["C", 0.8333, 0.5, 0.4682], ["C", 0.0, 0.8333, 0.4682], ["C", 0.0, 0.3333, 0.4682], ["Si", 0.1667, 0.6667, 0.4276], ["Si", 0.3333, 0.0, 0.4276], ["Si", 0.1667, 0.1667, 0.4276], ["Si", 0.3333, 0.5, 0.4276], ["Si", 0.5, 0.8333, 0.4276], ["Si", 0.5, 0.3333, 0.4276], ["Si", 0.6667, 0.6667, 0.4276], ["Si", 0.8333, 0.0, 0.4276], ["Si", 0.6667, 0.1667, 0.4276], ["Si", 0.8333, 0.5, 0.4276], ["Si", 0.0, 0.8333, 0.4276], ["Si", 0.0, 0.3333, 0.4276], ["C", 1.0, 0.5, 0.4141], ["C", 0.1667, 0.8333, 0.4141], ["C", 0.0, 0.0, 0.4141], ["C", 0.1667, 0.3333, 0.4141], ["C", 0.3333, 0.6667, 0.4141], ["C", 0.3333, 0.1667, 0.4141], ["C", 0.5, 0.5, 0.4141], ["C", 0.6667, 0.8333, 0.4141], ["C", 0.5, 1.0, 0.4141], ["C", 0.6667, 0.3333, 0.4141], ["C", 0.8333, 0.6667, 0.4141], ["C", 0.8333, 0.1667, 0.4141], ["Si", 1.0, 0.5, 0.3733], ["Si", 0.1667, 0.8333, 0.3733], ["Si", 0.0, 0.0, 0.3733], ["Si", 0.1667, 0.3333, 0.3733], ["Si", 0.3333, 0.6667, 0.3733], ["Si", 0.3333, 0.1667, 0.3733], ["Si", 0.5, 0.5, 0.3733], ["Si", 0.6667, 0.8333, 0.3733], ["Si", 0.5, 1.0, 0.3733], ["Si", 0.6667, 0.3333, 0.3733], ["Si", 0.8333, 0.6667, 0.3733], ["Si", 0.8333, 0.1667, 0.3733], ["C", 0.1667, 0.6667, 0.3598], ["C", 0.3333, 0.0, 0.3598], ["C", 0.1667, 0.1667, 0.3598], ["C", 0.3333, 0.5, 0.3598], ["C", 0.5, 0.8333, 0.3598], ["C", 0.5, 0.3333, 0.3598], ["C", 0.6667, 0.6667, 0.3598], ["C", 0.8333, 0.0, 0.3598], ["C", 0.6667, 0.1667, 0.3598], ["C", 0.8333, 0.5, 0.3598], ["C", 0.0, 0.8333, 0.3598], ["C", 0.0, 0.3333, 0.3598], ["H", 0.1667, 0.6667, 0.3367], ["H", 0.3333, 0.0, 0.3367], ["H", 0.1667, 0.1667, 0.3367], ["H", 0.3333, 0.5, 0.3367], ["H", 0.5, 0.8333, 0.3367], ["H", 0.5, 0.3333, 0.3367], ["H", 0.6667, 0.6667, 0.3367], ["H", 0.8333, 0.0, 0.3367], ["H", 0.6667, 0.1667, 0.3367], ["H", 0.8333, 0.5, 0.3367], ["H", 0.0, 0.8333, 0.3367], ["H", 0.0, 0.3333, 0.3367], ["Si", 0.0003, 0.5012, 0.0001], ["Si", 0.168, 0.8366, 0.9986], ["Si", 0.9995, 0.0031, 0.0002], ["Si", 0.1675, 0.3342, 0.9996], ["Si", 0.3305, 0.6657, 0.9998], ["Si", 0.3373, 0.17, 0.9989], ["Si", 0.5014, 0.5036, 0.9997], ["Si", 0.6676, 0.8324, 1.0], ["Si", 0.5021, 0.9993, 0.0005], ["Si", 0.6708, 0.3369, 0.0012], ["Si", 0.8297, 0.6673, 0.9992], ["Si", 0.8337, 0.1684, 0.0008], ["C", 0.1661, 0.6691, 0.013], ["C", 0.3355, 0.0026, 0.0129], ["C", 0.1694, 0.1682, 0.0128], ["C", 0.333, 0.5005, 0.0132], ["C", 0.4995, 0.8318, 0.0131], ["C", 0.5019, 0.3359, 0.0129], ["C", 0.6661, 0.6675, 0.014], ["C", 0.8329, 0.0013, 0.0137], ["C", 0.6671, 0.1673, 0.0138], ["C", 0.8359, 0.5039, 0.0137], ["C", 0.9998, 0.835, 0.012], ["C", 0.0014, 0.3345, 0.0135], ["Si", 0.1663, 0.6671, 0.0539], ["Si", 0.3336, 0.0006, 0.0539], ["Si", 0.1674, 0.167, 0.0539], ["Si", 0.3332, 0.5, 0.054], ["Si", 0.4996, 0.8325, 0.054], ["Si", 0.5001, 0.3336, 0.0539], ["Si", 0.6664, 0.6666, 0.0543], ["Si", 0.8331, 0.0, 0.0543], ["Si", 0.6666, 0.1665, 0.0544], ["Si", 0.8341, 0.5012, 0.0542], ["Si", 0.9998, 0.8334, 0.0535], ["Si", 0.0004, 0.3335, 0.0542], ["C", 0.1667, 0.5, 0.0677], ["C", 0.3333, 0.8333, 0.0677], ["C", 0.1667, 1.0, 0.0677], ["C", 0.3333, 0.3333, 0.0677], ["C", 0.5, 0.6667, 0.0677], ["C", 0.5, 0.1667, 0.0677], ["C", 0.6667, 0.5, 0.0677], ["C", 0.8333, 0.8333, 0.0677], ["C", 0.6667, 1.0, 0.0677], ["C", 0.8333, 0.3333, 0.0677], ["C", 0.0, 0.6667, 0.0677], ["C", 0.0, 0.1667, 0.0677], ["Si", 0.1667, 0.5, 0.1085], ["Si", 0.3333, 0.8333, 0.1085], ["Si", 0.1667, 1.0, 0.1085], ["Si", 0.3333, 0.3333, 0.1085], ["Si", 0.5, 0.6667, 0.1085], ["Si", 0.5, 0.1667, 0.1085], ["Si", 0.6667, 0.5, 0.1085], ["Si", 0.8333, 0.8333, 0.1085], ["Si", 0.6667, 1.0, 0.1085], ["Si", 0.8333, 0.3333, 0.1085], ["Si", 0.0, 0.6667, 0.1085], ["Si", 0.0, 0.1667, 0.1085], ["C", 0.1667, 0.6667, 0.1221], ["C", 0.3333, 0.0, 0.1221], ["C", 0.1667, 0.1667, 0.1221], ["C", 0.3333, 0.5, 0.1221], ["C", 0.5, 0.8333, 0.1221], ["C", 0.5, 0.3333, 0.1221], ["C", 0.6667, 0.6667, 0.1221], ["C", 0.8333, 0.0, 0.1221], ["C", 0.6667, 0.1667, 0.1221], ["C", 0.8333, 0.5, 0.1221], ["C", 0.0, 0.8333, 0.1221], ["C", 0.0, 0.3333, 0.1221], ["Si", 0.1667, 0.6667, 0.1627], ["Si", 0.3333, 0.0, 0.1627], ["Si", 0.1667, 0.1667, 0.1627], ["Si", 0.3333, 0.5, 0.1627], ["Si", 0.5, 0.8333, 0.1627], ["Si", 0.5, 0.3333, 0.1627], ["Si", 0.6667, 0.6667, 0.1627], ["Si", 0.8333, 0.0, 0.1627], ["Si", 0.6667, 0.1667, 0.1627], ["Si", 0.8333, 0.5, 0.1627], ["Si", 0.0, 0.8333, 0.1627], ["Si", 0.0, 0.3333, 0.1627], ["C", 1.0, 0.5, 0.1761], ["C", 0.1667, 0.8333, 0.1761], ["C", 0.0, 0.0, 0.1761], ["C", 0.1667, 0.3333, 0.1761], ["C", 0.3333, 0.6667, 0.1761], ["C", 0.3333, 0.1667, 0.1761], ["C", 0.5, 0.5, 0.1761], ["C", 0.6667, 0.8333, 0.1761], ["C", 0.5, 1.0, 0.1761], ["C", 0.6667, 0.3333, 0.1761], ["C", 0.8333, 0.6667, 0.1761], ["C", 0.8333, 0.1667, 0.1761], ["Si", 1.0, 0.5, 0.2169], ["Si", 0.1667, 0.8333, 0.2169], ["Si", 0.0, 0.0, 0.2169], ["Si", 0.1667, 0.3333, 0.2169], ["Si", 0.3333, 0.6667, 0.2169], ["Si", 0.3333, 0.1667, 0.2169], ["Si", 0.5, 0.5, 0.2169], ["Si", 0.6667, 0.8333, 0.2169], ["Si", 0.5, 1.0, 0.2169], ["Si", 0.6667, 0.3333, 0.2169], ["Si", 0.8333, 0.6667, 0.2169], ["Si", 0.8333, 0.1667, 0.2169], ["C", 0.1667, 0.6667, 0.2305], ["C", 0.3333, 0.0, 0.2305], ["C", 0.1667, 0.1667, 0.2305], ["C", 0.3333, 0.5, 0.2305], ["C", 0.5, 0.8333, 0.2305], ["C", 0.5, 0.3333, 0.2305], ["C", 0.6667, 0.6667, 0.2305], ["C", 0.8333, 0.0, 0.2305], ["C", 0.6667, 0.1667, 0.2305], ["C", 0.8333, 0.5, 0.2305], ["C", 0.0, 0.8333, 0.2305], ["C", 0.0, 0.3333, 0.2305], ["H", 0.1667, 0.6667, 0.2536], ["H", 0.3333, 0.0, 0.2536], ["H", 0.1667, 0.1667, 0.2536], ["H", 0.3333, 0.5, 0.2536], ["H", 0.5, 0.8333, 0.2536], ["H", 0.5, 0.3333, 0.2536], ["H", 0.6667, 0.6667, 0.2536], ["H", 0.8333, 0.0, 0.2536], ["H", 0.6667, 0.1667, 0.2536], ["H", 0.8333, 0.5, 0.2536], ["H", 0.0, 0.8333, 0.2536], ["H", 0.0, 0.3333, 0.2536], ["O", 0.3279, 0.741, 0.8553], ["Sc", 0.5721, 0.5492, 0.815], ["Sc", 0.3756, 0.3545, 0.9349], ["O", 0.1414, 0.1698, 0.9134], ["Nb", 0.5697, 0.5302, 0.6606], ["Nb", 0.2373, 0.3985, 0.7745], ["O", 0.9933, 0.022, 0.9649], ["Nb", 0.8857, 0.7301, 0.7015], ["O", 0.3121, 0.6531, 0.9643], ["O", 0.8056, 0.0405, 0.7686], ["O", 0.0078, 0.8688, 0.6754], ["Nb", 0.0229, 0.1594, 0.6538], ["O", 0.4335, 0.9222, 0.9101], ["O", 0.8377, 0.2961, 0.729], ["O", 0.2985, 0.1762, 0.8339], ["O", 0.0075, 0.0264, 0.6253], ["O", 0.5352, 0.3762, 0.788], ["O", 0.5404, 0.6025, 0.8519], ["O", 0.1238, 0.4787, 0.772], ["O", 0.658, 0.3166, 0.6239], ["Sc", 0.9928, 0.6816, 0.8923], ["O", 0.5002, 0.5059, 0.9643], ["O", 0.9916, 0.9365, 0.7931], ["O", 0.8438, 0.034, 0.6743], ["O", 0.7095, 0.6875, 0.6844], ["O", 0.1502, 0.3219, 0.6254], ["O", 0.0769, 0.3306, 0.6783], ["O", 0.5813, 0.4664, 0.9152], ["O", 0.1783, 0.8941, 0.8824], ["Nb", 0.9808, 0.1454, 0.9369], ["O", 0.0918, 0.2678, 0.7425], ["O", 0.2052, 0.6731, 0.6754], ["Nb", 0.1106, 0.1138, 0.8125], ["O", 0.8378, 0.34, 0.8006], ["O", 0.8091, 0.6613, 0.9645], ["O", 0.7718, 0.6333, 0.629], ["O", 0.0575, 0.2481, 0.8031], ["O", 0.6357, 0.3962, 0.84], ["Nb", 0.2158, 0.1905, 0.8744], ["O", 0.8463, 0.7323, 0.9077], ["Sc", 0.6112, 0.9201, 0.9328], ["O", 0.1971, 0.8349, 0.6258], ["O", 0.2241, 0.3563, 0.8641], ["O", 0.1435, 0.6375, 0.911], ["O", 0.6723, 0.1753, 0.6759], ["O", 0.6679, 0.8603, 0.6257], ["O", 0.1657, 0.3318, 0.9637], ["O", 0.2865, 0.154, 0.724], ["O", 0.8351, 0.1743, 0.9649], ["O", 0.6798, 0.7327, 0.7913], ["Nb", 0.3527, 0.9037, 0.8734], ["O", 0.511, 0.868, 0.6717], ["O", 0.1545, 0.1432, 0.6793], ["Sc", 0.4833, 0.197, 0.8188], ["O", 0.5814, 0.3731, 0.6749], ["O", 0.7823, 0.2872, 0.8643], ["Nb", 0.8274, 0.415, 0.8363], ["O", 0.836, 0.1571, 0.6262], ["Sc", 0.3467, 0.9985, 0.9424], ["Nb", 0.8214, 0.8801, 0.7708], ["O", 0.429, 0.1037, 0.7789], ["Nb", 0.1901, 0.992, 0.6981], ["O", 0.8338, 0.4727, 0.91], ["Nb", 0.4312, 0.2487, 0.7577], ["Sc", 0.3512, 0.5651, 0.851], ["O", 0.8559, 0.5392, 0.7003], ["O", 0.5835, 0.2932, 0.73], ["Nb", 0.3239, 0.8215, 0.6531], ["O", 0.2483, 0.2059, 0.7807], ["O", 0.5032, 0.9927, 0.9648], ["Nb", 0.7303, 0.3286, 0.7037], ["O", 0.3021, 0.4816, 0.9164], ["O", 0.9989, 0.4903, 0.9644], ["O", 0.6704, 0.8289, 0.9649], ["O", 0.184, 0.8535, 0.9635], ["O", 0.3431, 0.1677, 0.6253], ["O", 0.3731, 0.4232, 0.7446], ["O", 0.4803, 0.4933, 0.6242], ["Sc", 0.2289, 0.3211, 0.7091], ["O", 0.8199, 0.0298, 0.9171], ["Sc", 0.5053, 0.1898, 0.6487], ["Sc", 0.6207, 0.327, 0.8892], ["O", 0.6508, 0.1993, 0.9177], ["Nb", 0.8148, 0.3374, 0.9372], ["Sc", 0.9258, 0.2751, 0.7666], ["O", 0.5868, 0.7424, 0.9149], ["Sc", 0.1622, 0.4959, 0.6502], ["O", 0.8383, 0.8052, 0.7351], ["O", 0.3481, 0.1752, 0.9626], ["O", 0.3982, 0.4848, 0.6792], ["O", 0.3321, 0.6739, 0.6259], ["O", 0.3592, 0.4993, 0.8081], ["O", 0.9552, 0.5964, 0.8522], ["Nb", 0.6806, 0.0, 0.6531], ["O", 0.6916, 0.3431, 0.9663], ["O", 0.0468, 0.0626, 0.8516], ["O", 0.0967, 0.8386, 0.7223], ["O", 0.0171, 0.497, 0.6258], ["Nb", 0.6876, 0.66, 0.9316], ["O", 0.9934, 0.3316, 0.9227], ["O", 0.3386, 0.992, 0.6763], ["Nb", 0.1784, 0.524, 0.9356], ["O", 0.3925, 0.223, 0.8934], ["O", 0.5078, 0.0058, 0.6261], ["O", 0.4725, 0.0663, 0.851]]}, "definitions": "The barrier for holes is the channel's valence edge less the insulator's, and that for electrons is the insulator's conduction edge less the channel's. By our own rule, the glass's valence edge passes over one filled level for every 20 anions, which in oxides usually puts it 0.2 to 0.7 eV under the highest, and with nitrogen can put it further. Its conduction edge passes over up to as many empty levels that are spread over fewer than ten atoms.", "run_times": ["r²SCAN and HSE06 on the channel's crystal (8 atoms): 8 s on 16 vCPUs (Intel Xeon).", "melt, quench and vibrations of the glass with PET-MAD, 6 runs (99 atoms): 2,027 to 2,210 s each on 4 vCPUs (AMD EPYC).", "r²SCAN relaxation of the glass in the DFT code, 6 runs (99 atoms): 274 to 519 s each on 16 vCPUs (AMD EPYC, Intel Xeon).", "levels of the glass in the DFT code, once with HSE06 and twice with dielectric-dependent PBE0, 6 runs (99 atoms): 221 to 609 s each on 16 vCPUs (AMD EPYC, Intel Xeon).", "melt and quench of the insulator on the channel with PET-MAD, 10 runs (273 atoms): 717 to 2,547 s each on 16 vCPUs (AMD EPYC, Intel Xeon).", "r²SCAN relaxation of the stack in the DFT code, 10 runs (369 atoms): 213 to 732 s each on 16 vCPUs (AMD EPYC, Intel Xeon)."]}